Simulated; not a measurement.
{"formula": "CoIn2SnO6", "space_group": "R3", "property": "a calculation that gave no result", "of": {"calculation": "a slab", "settings": {"faces": 3, "most_electrons": 3000, "hybrid_electrons": 1200, "states": true, "thickness": 12, "hybrid": true}, "face": "(1 0 -1 7)"}, "method": {"name": "a slab, for the crystal as relaxed in r²SCAN", "program": "dft"}, "notes": ["The remaining notes are on the crystal's structure and ground state.", "r²SCAN can choose the wrong magnetic order, or give one to a crystal that really has none.", "r²SCAN puts the magnetic metals Cr, Fe and Co too low in energy beside many of their compounds, so this crystal's energy above the hull may be too high."], "caution": "The crystal's structure or ground state is in some doubt; see the notes after the results.", "structure": {"cell": {"a": 5.398, "c": 14.278}, "sites": [["Co", "3a", 0, 0, 0], ["In", "3a", 0, 0, 0.2166], ["In", "3a", 0, 0, 0.7178], ["Sn", "3a", 0, 0, 0.5062], ["O", "9b", 0.0139, 0.7125, 0.6052], ["O", "9b", 0.0209, 0.3125, 0.1068]], "relaxed_in": "r²SCAN", "starting_structure": "a calculated one from the Alexandria database"}, "ground_state": {"method": "r²SCAN", "program": "dft", "energy_above_hull_meV_per_atom": 57, "magnetic_order": "antiferromagnetic"}, "notes_on_the_results": {"notes": ["The slab of (1 0 -1 7) gave no values. A run needed more time or memory than it was given.", "The remaining notes are on the crystal's structure and ground state.", "Without a U, the gap in r²SCAN of a compound with moments on an open d shell can be several times too narrow."]}, "run_times": {"this_calculation": ["The learned potential PET-OMat, first guess at the structure, which DFT may not use (20 atoms): 11 s on 4 vCPUs (AMD EPYC).", "The learned potential PET-OMat, screening and relaxations of candidate slabs, 6 runs: from 10 s (at most 96 atoms) to 7.3 min (at most 200 atoms, 6 faces) on 16 vCPUs (AMD EPYC), summing to 19 min.", "r²SCAN single point, with its SCF unconverged, 4 runs (spin-polarised, cell with vacuum): from 39 min (60 atoms, 24 k-points) to 1.9 h (60 atoms, 77 k-points) on 16 vCPUs, summing to 5.1 h.", "r²SCAN single point, with its SCF unconverged, 2 runs (180 atoms, 9 k-points, spin-polarised, cell with vacuum): 1.9 to 3.6 h each on 32 vCPUs (Intel Xeon).", "r²SCAN single point, out of memory, 2 runs (spin-polarised, cell with vacuum): 2 s (100 atoms, 18 k-points) and 2 s (180 atoms, 9 k-points) on 32 vCPUs.", "r²SCAN single point, 7 runs (spin-polarised): from 1.8 min (20 atoms, 150 k-points) to 3.2 h (60 atoms, 110 k-points, cell with vacuum) on 16 vCPUs, summing to 4.8 h.", "r²SCAN single point, 2 runs (60 atoms, spin-polarised, cell with vacuum): 46 min (24 k-points) and 1.7 h (77 k-points) on 32 vCPUs (AMD EPYC).", "r²SCAN relaxation in a fixed cell (40 atoms, 20 k-points, spin-polarised, cell with vacuum, 6 steps): 9.2 min on 16 vCPUs (AMD EPYC).", "r²SCAN relaxation in a fixed cell (40 atoms, 49 k-points, spin-polarised, cell with vacuum, 6 steps): 50 min on 32 vCPUs (AMD EPYC).", "r²SCAN relaxation in a fixed cell, with its SCF unconverged (40 atoms, 49 k-points, spin-polarised, cell with vacuum): 18 min on 16 vCPUs (AMD EPYC).", "r²SCAN single point with band energies, 2 runs (20 atoms, bands at 1 k-point, spin-polarised): 32 s (36 k-points) and 1.7 min (80 k-points) on 16 vCPUs.", "HSE06 single point with band energies (20 atoms, 36 k-points, bands at 2 k-points, spin-polarised): 15 min on 16 vCPUs (Intel Xeon).", "Together these used 459 vCPU-hours."]}}